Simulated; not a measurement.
{"formula": "Y2Ni3Ga", "space_group": "P6_3/mmc", "property": "electric field gradients and quadrupole couplings", "method": {"name": "r²SCAN", "program": "our DFT code", "known_error": "In our tests on 74 crystals, 83 quadrupole couplings of various elements lay typically 10% from the measured ones, and within 25% four times in five, though small ones can be far off."}, "notes": ["The gradients are for atoms at rest. Vzz is the tensor's principal value of largest size. A coupling is the size of eQVzz/h, for the isotope's tabulated quadrupole moment Q (Stone, IAEA, INDC(NDS)-0833, 2021).", "The gradient at Ni is less sure than the known error says. In our repeats of gradients over 0.3 × 10²¹ V/m² that passed our other checks, our DFT code's and VASP's sizes differed by over a quarter at 17 of 48 sites of Ni and 12 of 44 of Ir, against 4% of all others."], "caution": "Some of these results are doubtful; see the notes after them.", "structure": {"cell": {"a": 5.224, "c": 8.12}, "sites": [["Y", "4f", "1/3", "2/3", 0.0604], ["Ni", "6h", 0.8323, 0.6646, 0.25], ["Ga", "2a", 0, 0, 0]], "relaxed_in": "r²SCAN", "starting_structure": "a calculated one from the Alexandria database"}, "values": {"sites": {"Y": {"Vzz_1e21_V_per_m2": 1.16, "asymmetry": 0.0}, "Ni": {"Vzz_1e21_V_per_m2": 1.33, "asymmetry": 0.78, "isotope": "61Ni", "quadrupole_coupling_size_MHz": 5.23, "highest_NQR_line_MHz": 2.87}, "Ga": {"Vzz_1e21_V_per_m2": -1.34, "asymmetry": 0.0, "Vzz_axis": "along c", "isotope": "69Ga", "quadrupole_coupling_size_MHz": 5.53, "highest_NQR_line_MHz": 2.77}}}, "ground_state": {"method": "r²SCAN", "program": "our DFT code", "energy_above_hull_meV_per_atom": 34, "magnetic_order": "none"}, "notes_on_the_results": {"notes": ["At Ga, a coarser mesh of k-points changes the gradient by 6%.", "By Löwdin's projections, Ga's p orbital along the axis of Vzz holds 0.96 electrons, and the two across it 0.92 each on average. These counts move charge from anions to cations, so they compare only between sites with like neighbours, and to about 0.03 electron. In our tests an imbalance of under 0.2 electron followed the gradient poorly.", "At Y and Ni, a coarser mesh of k-points may change the gradient by up to a quarter, or by 0.04 × 10²¹ V/m² where it is small."]}, "run_times": {"this_property": ["Our DFT code, r²SCAN single point with electric field gradients (12 atoms, 1,152 k-points): 15 s on 16 vCPUs (Intel Xeon).", "Our DFT code, r²SCAN single point with electric field gradients (12 atoms, 600 k-points): 38 s on 4 vCPUs (Intel Xeon).", "Our DFT code, r²SCAN single point (12 atoms, 600 k-points): 52 s on 4 vCPUs (Intel Xeon).", "Together these used 10 vCPU-minutes."]}}